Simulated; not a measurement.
{"formula": "Co2FeSe4", "space_group": "C2/m", "property": "relaxed structure and formation energy", "method": {"name": "r²SCAN", "program": "dft", "known_error": "On magnetic metals in our tests, it missed measured formation enthalpies by 0.08 eV per atom and volumes by 2% on average. Its competing phases and elements may have used any of our builds. Put on one zero, their energies agreed within 0.13 meV per atom in nine of ten, but about one magnetic run in fifty ended in another state."}, "notes": ["A learned potential took the relaxation's first steps, and DFT finished it. No distortion of lower symmetry was looked for, except any that an order of spins or orbitals brings, so the crystal may be unstable against one.", "The hull is built from a list of measured and predicted phases of these elements, in the same method. Most of those were relaxed by a learned potential and then loosely by DFT, which in a few left the potential's cell as it was.", "In our tests the cohesive energies of 22 transition metals missed by 0.4 eV per atom on average, and a compound carries its elements' errors in proportion.", "The states at the Fermi level are averaged over about 0.1 eV.", "A label such as Se1 counts that element's sites, in the structure's order.", "The relaxed crystal is itself among the listed phases, one from the Materials Project.", "A non-collinear magnetic order, of which none was calculated, may be lower.", "Without a U, r²SCAN can turn an insulating sulfide or selenide with moments into a metal, as r²SCAN did GaV₄S₈ in our tests, though most such metals had no gap in HSE06 either.", "r²SCAN can give a metal moments that are too large, or that the real one lacks, and can choose the wrong order."], "structure": {"cell": {"a": 12.783, "b": 3.553, "c": 6.175, "beta": 119.62}, "sites": [["Co", "4i", 0.2551, 0, 0.2657], ["Fe", "2a", 0, 0, 0], ["Se", "4i", 0.1377, 0, 0.4657], ["Se", "4i", 0.363, 0, 0.0329]], "relaxed_in": "r²SCAN", "before_relaxation": {"source": "a calculated one from the Materials Project", "space_group": "C2/m", "cell": {"a": 12.199, "b": 3.551, "c": 6.199, "beta": 119.81}, "sites": [["Co", "4i", 0.261, 0, 0.2794], ["Fe", "2a", 0, 0, 0], ["Se", "4i", 0.1259, 0, 0.4546], ["Se", "4i", 0.3624, 0, 0.0243]]}}, "values": {"formation_energy_eV_per_atom": -0.304, "energy_above_hull_meV_per_atom": 64, "cohesive_energy_eV_per_atom": 3.76, "band_gap_eV": 0.0, "states_at_fermi_level_per_eV_per_atom": 0.27, "unenhanced_sommerfeld_coefficient_mJ_per_K2_per_mol_of_atoms": 0.63, "density_g_per_cm3": 6.67, "volume_Å3_per_atom": 17.42, "magnetic_order": "antiferromagnetic", "kind_of_order_is_decided_in_this_method": true, "net_moment_μB_per_formula_unit": 0.0, "dimensions_of_bonding": 3, "is_polar": false, "nearest_neighbours_Å": {"Co–Se": 2.35, "Fe–Se": 2.52}, "neighbours": {"Co": "6 Se at 2.35 to 2.47 Å and 1 Fe at 2.84 Å [CoSe₆ octahedron, angles 83 to 98°]", "Fe": "6 Se (2 at 2.52 and 4 at 2.57 Å) and 2 Co at 2.84 Å [FeSe₆ octahedron]", "Se1": "3 Co (2 at 2.35 and 1 at 2.37 Å) and 1 Fe at 2.52 Å", "Se2": "3 Co (1 at 2.43 and 2 at 2.47 Å) and 2 Fe at 2.57 Å"}, "shortest_distances_of_other_pairs_Å": {"Co–Co": 3.45, "Fe–Fe": 3.55}, "lowest_mixture_of_other_formulas": [{"formula": "Co3Se4", "space_group": "Fd-3m", "share_of_atoms": 0.625, "formation_energy_eV_per_atom": -0.339, "structure_is_from": "the Materials Project"}, {"formula": "Fe4Se5", "space_group": "P4/n", "share_of_atoms": 0.321, "formation_energy_eV_per_atom": -0.429, "structure_is_from": "our own calculations"}, {"formula": "CoSe2", "space_group": "Pnnm", "share_of_atoms": 0.054, "formation_energy_eV_per_atom": -0.335, "structure_is_from": "the Materials Project"}], "energy_above_that_mixture_meV_per_atom": 64}, "notes_on_the_results": {"notes": ["Through its 6 Se, Co shares a face with 1 Fe, edges with 6 Co, and corners with 6 Fe. Through its 6 Se, Fe shares faces with 2 Co, edges with 2 Fe, and corners with 12 Co.", "The formation energy is relative to ferromagnetic fcc Co (lower in r²SCAN than its usual form), ferromagnetic bcc Fe and trigonal Se.", "Another structure of this formula, one from the Materials Project in space group Cm, lies 28 meV per atom above the crystal.", "It has no gap, as the valence and conduction bands overlap, by at least 0.34 eV."]}, "run_times": {"relaxation_and_ground_state": ["The learned potential PET-OMat, first guess at the structure, which DFT may not use (7 atoms): 7 s on 4 vCPUs (Intel Xeon).", "r²SCAN single point, 14 runs: from 12 s (7 atoms, 96 k-points, spin-polarised) to 95 s (14 atoms, 192 k-points, spin-polarised, light settings) on 4 vCPUs, summing to 9.7 min.", "r²SCAN single point (14 atoms, 240 k-points, spin-polarised, light settings): 4 s on one H100 GPU.", "r²SCAN single point, 5 runs (spin-polarised): from 11 s (7 atoms, 324 k-points, light settings) to 45 s (14 atoms, 240 k-points, light settings) on 16 vCPUs (AMD EPYC), summing to 2.4 min.", "r²SCAN relaxation (7 atoms, 324 k-points, spin-polarised, 12 steps): 59 s on 4 vCPUs (Intel Xeon 6975P-C).", "r²SCAN relaxation (14 atoms, 160 k-points, spin-polarised, 5 steps): 25 s on 16 vCPUs (AMD EPYC).", "r²SCAN single point, 4 runs (7 atoms, spin-polarised): from 65 s (480 k-points, light settings) to 4.2 min (768 k-points) on 4 vCPUs, summing to 10 min.", "r²SCAN single point, 2 runs (spin-polarised, light settings): 62 s (14 atoms, 216 k-points) and 2.0 min (7 atoms, 324 k-points) on 16 vCPUs (AMD EPYC).", "r²SCAN single point (14 atoms, 336 k-points, spin-polarised): 1.8 min on one H100 GPU.", "r²SCAN single point, with its SCF unconverged (7 atoms, 324 k-points, spin-polarised, light settings): 3.6 min on 4 vCPUs (Intel Xeon 6975P-C).", "r²SCAN relaxation (14 atoms, 160 k-points, spin-polarised, 6 steps): 59 min on 16 vCPUs (AMD EPYC 7R43).", "r²SCAN single point with band energies, 3 runs (14 atoms, 336 k-points, spin-polarised): from 27 s (bands at 15 k-points) to 60 s (bands at 260 k-points) on 16 vCPUs (AMD EPYC), summing to 2.2 min.", "Together these used 20 vCPU-hours and 1.9 min of an H100."]}}